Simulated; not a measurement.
{"formula": "Y3Al5O12", "space_group": "Ia-3d", "property": "relaxed structure and ground state", "method": {"name": "r²SCAN", "program": "dft", "in_general": "The crystal is relaxed with density functional theory in a plane-wave PAW code, using r²SCAN, a meta-GGA functional, with spin. DFT starts from a learned potential's guess (PET-MAD or PET-OMat) where that lies near the starting structure, and from the starting structure too where the guess goes far. A few collinear magnetic orders are tried wherever a moment survives, and the relaxation keeps the starting symmetry unless such an order lowers it. All this is at 0 K, for perfectly ordered crystals, without zero-point energy, spin–orbit coupling, a Hubbard U or long-range dispersion forces."}, "structure": {"cell": {"a": 12.01}, "sites": [["Y", "24c", 0.125, 0, 0.25], ["Al", "16a", 0, 0, 0], ["Al", "24d", 0.375, 0, 0.25], ["O", "96h", 0.0307, 0.0504, 0.6489]], "relaxed_in": "r²SCAN", "starting_structure": "a measured one from the Crystallography Open Database", "before_relaxation": {"space_group": "Ia-3d", "cell": {"a": 12}, "sites": [["Y", "24c", 0.125, 0, 0.25], ["Al", "16a", 0, 0, 0], ["Al", "24d", 0.375, 0, 0.25], ["O", "96h", 0.0303, 0.0506, 0.6488]]}}, "values": {"volume_Å3_per_atom": 10.83, "density_g_per_cm3": 4.55, "formation_energy_eV_per_atom": -3.577, "cohesive_energy_eV_per_atom": 6.8, "band_gap_eV": 5.1, "least_direct_gap_eV": 5.1, "magnetic_order": "none"}, "measured": ["Measured at an unlisted temperature: a = 12.000 Å (Dobrzycki et al., Inorganic Chemistry, 2004; COD 4312143). The relaxed volume is 0.2% larger. In the measured cell, the relaxed fractional coordinates put every atom within 0.01 Å of its measured place."], "notes_on_the_results": {"notes": ["Relaxed Y₃Al₅O₁₂: space group Ia-3d, 80 atoms in the primitive cell, 10.83 Å³ per atom, 4.55 g/cm³", "Neighbours: Y has 8 O (4 at 2.31 and 4 at 2.44 Å). Al1 has 6 O at 1.92 Å [AlO₆ octahedron, angles 87 to 93°]. Al2 has 4 O at 1.77 Å [AlO₄ tetrahedron, angles 100 to 114°]. O has 2 Al at 1.77 and 1.92 Å (131° apart) and 2 Y at 2.31 and 2.44 Å. The shortest Y–Al distance is 3.00 Å, Al–Al 3.36 Å and Y–Y 3.68 Å.", "Formation energy: −3.577 eV per atom, from hcp Y (space group P6_3/mmc, ferromagnetic in r²SCAN, unlike the real metal; the moments lower it by about 40 meV per atom), fcc Al (space group Fm-3m) and O₂ molecules.", "Magnetism: no moments survive from a start with parallel spins.", "Band gap (r²SCAN): 5.10 eV, direct, at Γ."]}, "run_times": {"this_calculation": ["The learned potential PET-MAD, first guess at the structure, which DFT may not use (80 atoms): 15 s on 4 vCPUs (AMD EPYC).", "r²SCAN single point, 2 runs (80 atoms): 12 s (3×3×3 k-mesh, spin-polarised) and 14 s (4×4×4 k-mesh) on 16 vCPUs.", "r²SCAN relaxation (80 atoms, 3×3×3 k-mesh, 5 steps): 9 s on 16 vCPUs (AMD EPYC).", "r²SCAN single point with band energies, 3 runs (80 atoms, 3×3×3 k-mesh): from 10 s (bands at 8 k-points) to 11 s (bands at 2 k-points) on 16 vCPUs, summing to 31 s.", "Together these used 19 vCPU-minutes."]}}